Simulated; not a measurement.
{"formula": "BaPdF6", "space_group": "R-3", "property": "orbital make-up of the electronic states", "method": {"name": "r²SCAN, with Löwdin's projections of the states", "program": "our DFT code", "known_error": "In our tests on 61 crystals, our DFT code and VASP agreed within 0.05 eV on a centre and 1 point on a share nine times in ten, but another choice of orbitals often changes a share by 10 to 60% of itself, and typically moves a centre by 0.1 eV, or by 0.3 for an early metal's d and 0.7 for a metal's p."}, "notes": ["Our DFT code projects the states on free atoms' orbitals, made orthogonal by Löwdin's method, and our own script averages over energy, so counts and shares are approximate.", "A shell's centre is the mean energy of the middle 80% of its filled states, over all its element's atoms, and its marks are the means around their 10% and 90% points. Its count includes its share of the bonds, so a formally empty shell has one too.", "What a shell has below the lowest energy that is counted, as in the 2s bands of N, O and F, is left out, so its count can be short.", "Energies are from the valence-band top, and states are counted down to −12 eV, or −17 for Ba 5p. A shell may have gaps between its marks, so its centre is a mean and needn't be a level. Weight in a distant band can pull a mark far out, and the centre too.", "The shares of the highest filled and the lowest empty state are means over any states that are degenerate with them. Those within 0.3 eV can differ, since a flatter band nearby can outweigh that state.", "The rest of the states lies in shells that aren't named, such as most elements' outer s, or in no orbital, as between the atoms. Most metals' empty p shells aren't projected on, so their neighbours' counts and shares take in part of that weight.", "The empty d shell of Ba is projected on for the shares, and not for the counts.", "The d shell of Ba is wide enough to take in part of the neighbours' states, so its weight in the filled states can be too high.", "These states are calculated without spin–orbit coupling, which would split Ba 5p.", "The remaining notes are on the crystal's structure and ground state.", "In our tests on compounds of Rh, Ir, Pd, Pt or Au with oxygen or a halogen, the gap in r²SCAN was typically 30 to 50% narrower than HSE06's, which may itself be too wide."], "structure": {"cell": {"a": 5.366, "c": 15.119}, "sites": [["Ba", "3a", 0, 0, 0], ["Pd", "3b", 0, 0, 0.5], ["F", "18f", 0.0118, 0.4331, 0.0921]], "relaxed_in": "r²SCAN", "starting_structure": "a calculated one from the Alexandria database"}, "values": {"filled_shells": {"Ba 5p": {"electrons_per_atom": 6.0, "centre_eV": -9.62, "lower_mark_eV": -9.7, "upper_mark_eV": -8.8}, "Pd 4d": {"electrons_per_atom": 7.5, "centre_eV": -3.27, "lower_mark_eV": -5.6, "upper_mark_eV": -0.2}, "F 2p": {"electrons_per_atom": 5.6, "centre_eV": -2.52, "lower_mark_eV": -4.9, "upper_mark_eV": -0.9}}, "shares_within_0.3_eV_of_the_valence_band_top_percent": {"F 2p": 53, "Pd 4d": 44, "Ba 5d": 1, "the rest": 2}, "shares_within_0.3_eV_of_the_conduction_band_bottom_percent": {"Pd 4d": 50, "F 2p": 44, "Ba 5d": 1, "the rest": 5}, "shares_of_the_highest_filled_state_percent": {"F 2p": 56, "Pd 4d": 42, "the rest": 2}, "shares_of_the_lowest_empty_state_percent": {"Pd 4d": 51, "F 2p": 40, "Ba 5d": 3, "the rest": 6}}, "ground_state": {"method": "r²SCAN", "program": "our DFT code", "energy_above_hull_meV_per_atom": 55, "magnetic_order": "none"}, "notes_on_the_results": {"notes": ["The highest energy at which Ba 5p holds most of the states is −9.53 eV, and the next band begins 3.75 eV above that.", "The remaining notes are on the crystal's structure and ground state.", "The crystal lies 55 meV per atom above another structure of this formula, one built by analogy with a form of BaNiF₆, in space group R-3m."]}, "run_times": {"this_property": ["Our DFT code, r²SCAN single point with density of states, 2 runs (8 atoms, 6×6×6 k-mesh, 13×13×13 k-mesh for the density of states): 11 to 13 s each on 16 vCPUs (AMD EPYC).", "Of these, the runs added for the analysis of the shells (methods run: r²SCAN) used 2.9 vCPU-minutes.", "Of these, the runs added for the analysis of the band edges (methods run: r²SCAN) used 3.5 vCPU-minutes.", "A calculation may also rest on runs that weren't added for it."]}}